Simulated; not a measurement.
{"formula": "Ta6MnFe5", "space_group": "Immm", "property": "electric field gradients and quadrupole couplings", "method": {"name": "r²SCAN", "program": "dft", "known_error": "In our tests on 74 crystals, none a known magnet or with a U, 83 quadrupole couplings lay typically 10% from the measured ones, but small ones can be far off, and in four salts with nearly degenerate d orbitals Fe's Mössbauer splittings were mostly 1.6 to 3 times too large."}, "notes": ["The gradients are for atoms at rest. Vzz is the tensor's principal value of largest size. A coupling is the size of eQVzz/h, for the isotope's tabulated quadrupole moment Q (Stone, IAEA, INDC(NDS)-0833, 2021). A site's number counts its element's sites in the structure's order.", "Spin–orbit coupling is left out, which can move the gradients at and beside Ta. In our tests it moved some heavy elements' by next to nothing, and Bi's in Bi₂Se₃ by over half.", "The gradients are those of the magnetic state, whose order, uneven filling of the orbitals or slight distortion can give a site a gradient or an asymmetry that the structure's symmetry forbids. Where it makes a site's atoms differ, the largest is given. An NQR line leaves out the hyperfine field of that order, which would split it.", "The remaining notes are on the crystal's structure and ground state.", "r²SCAN puts the magnetic metals Cr, Fe and Co too low in energy beside many of their compounds, so one that has been made can seem unstable, most of all where that element is among its competing phases.", "r²SCAN can give a metal moments that are too large, or that the real one lacks, and can choose the wrong order."], "caution": "Some of these results are doubtful; see the notes after them.", "values": {"sites": {"Ta1": {"Vzz_1e21_V_per_m2": -0.64, "asymmetry": 0.48, "isotope": "181Ta", "quadrupole_coupling_size_MHz": 49.4, "highest_NQR_line_MHz": 10.3}, "Ta2": {"Vzz_1e21_V_per_m2": -1.31, "asymmetry": 0.2, "isotope": "181Ta", "quadrupole_coupling_size_MHz": 100, "highest_NQR_line_MHz": 21.4}, "Mn": {"Vzz_1e21_V_per_m2": 0.43, "asymmetry": 0.38, "Vzz_axis": "along b", "isotope": "55Mn", "quadrupole_coupling_size_MHz": 3.41, "highest_NQR_line_MHz": 0.996}, "Fe1": {"Vzz_1e21_V_per_m2": -0.39, "asymmetry": 0.23}, "Fe2": {"Vzz_1e21_V_per_m2": -0.16, "asymmetry": 0.57}, "Fe3": {"Vzz_1e21_V_per_m2": -0.22, "asymmetry": 0.31}}}, "structure": {"cell": {"a": 4.328, "b": 6.099, "c": 13}, "sites": [["Ta", "4g", 0, 0.2492, 0], ["Ta", "8l", 0, 0.2505, 0.3336], ["Mn", "2b", 0, 0.5, 0.5], ["Fe", "2c", 0.5, 0.5, 0], ["Fe", "4i", 0, 0, 0.1659], ["Fe", "4j", 0.5, 0, 0.3331]], "relaxed_in": "r²SCAN", "starting_structure": "a calculated one from the Alexandria database"}, "ground_state": {"method": "r²SCAN", "program": "dft", "energy_above_hull_meV_per_atom": 48, "magnetic_order": "ferromagnetic"}, "notes_on_the_results": {"notes": ["At Mn, a coarser mesh of k-points changes the gradient by 11%.", "By Löwdin's projections, Mn's d orbitals hold 5.98 electrons, and dxy + dx²−y² − (dxz + dyz)/2 − dz² is +0.01, with z along the axis of Vzz. These counts move charge from anions to cations, so they compare only between sites with like neighbours, and to about 0.03 electron. A positive imbalance makes Vzz more positive, but uneven p orbitals, which aren't counted, often outweigh it.", "At Ta1, Ta2, Fe1, Fe2 and Fe3, a coarser mesh of k-points may change the gradient by up to a quarter, or by 0.04 × 10²¹ V/m² where it is small."]}, "run_times": {"this_property": ["r²SCAN single point with electric field gradients, 2 runs (12 atoms, spin-polarised): 59 s (540 k-points) and 89 s (1,125 k-points) on 16 vCPUs (AMD EPYC).", "r²SCAN single point (12 atoms, 576 k-points, spin-polarised): 68 s on 16 vCPUs (AMD EPYC).", "Together these used 58 vCPU-minutes."]}}